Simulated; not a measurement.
{"material": "amorphous SiO₂/largely crystalline HfO₂ with an oxide layer of 75% Ra and 25% Dy", "family": "dipole layers between amorphous silica and largely crystalline hafnia", "design": {"dopant": "Ra", "codopant": "Dy", "share": 25}, "added_cations_1e14_per_cm2": {"Dy": 1.81, "Ra": 5.44}, "method": "Learned potentials made this structure. NEP89 quenched the two films, and PET-MAD relaxed them, and then, with every mass set to 25 u, melted the middle of the stack at 5000 K, held it at 3200 K for 4.5 ps, cooled it to 1400 K in 9 ps and then to 100 K, and relaxed it. r²SCAN in our DFT code at 500 eV (PAW, Γ point, dipole correction) then relaxed it for up to 12 steps, towards 0.12 eV/Å. Atoms tagged 0 stayed where the potentials put them, and those tagged 2 moved as one body. The undoped stacks' and crystalline oxides' values were calculated beforehand in our DFT code, with the same PAW files. A threshold shift is the vacuum step of a blank, which is the same stack with a layer of HfO₂, less this stack's. The learned potential is poor for open 4f shells, so it melted Y in place of Dy, and only the DFT relaxation tells the two apart. There Dy is trivalent, with its 4f electrons held in the core, so their levels are left out of the gap.", "check_against_measurements": "This method missed its check: for six elements, differences between mean shifts were 0.32 V off, where 0.25 was allowed and predicting no change gives 0.44. That supports a large change's direction, and not its size. The other quantities are unchecked. Measured with Dy alone, in other stacks: about −0.25 V from a 1 nm cap, of which an unknown share reached the interface (Van Elshocht et al., Journal of Vacuum Science and Technology B 27, 209, 2009). No measured shift was compared for Ra.", "limits": "There is no silicon channel, gate metal or fixed charge, and the layer was put at the interface by hand. The potentials have no explicit long-range electrostatics. PET-MAD's energies favour large dipoles more than r²SCAN's do, so it probably exaggerates differences between layers. The slab's free faces can set its gap. The melt's height is fixed by an assumed volume for each oxide, which the added thickness mostly repeats.", "note": "This is one small glass. Its step scatters from glass to glass by 0.6 to 1.2 V, depending on the layer, so only the mean of many is a prediction. A state's shares are as our DFT code divides it among the atoms, and another division would give other shares.", "caution": "Some of these results are doubtful; see the notes after them.", "zero_of_the_shifts": "The blank only adds HfO₂ to HfO₂, which should shift nothing, yet its vacuum step lies 0.26 ± 0.05 V from that of the stack with no layer, for an unknown cause. So the zero of these shifts is unsure by about that much, and those from the blank were mostly more negative than the measured ones.", "threshold_shift_of_all_cells_V": {"mean": -1.025, "standard_error": 0.08, "cells": 124, "mean_from_the_stack_with_no_layer": -0.768}, "r2SCAN": {"vacuum_step_hafnia_less_silica_eV": -0.216, "slab_gap_eV": 3.765, "highest_filled_state_shares": {"O": 0.95, "Si": 0.0, "Hf": 0.03, "Dy": 0.01, "Ra": 0.01}, "lowest_empty_state_shares": {"O": 0.63, "Si": 0.08, "Hf": 0.12, "Dy": 0.02, "Ra": 0.15}, "threshold_shift_V": -0.76, "largest_force_left_eV_per_angstrom": 0.116, "dopants": {"Dy": {"effective_coordination_number": 4.78, "oxygen_bond_angstrom": 2.264, "share_of_its_oxygens_on_Si": 0.27, "share_of_its_oxygens_on_Hf": 0.73}, "Ra": {"effective_coordination_number": 6.25, "oxygen_bond_angstrom": 2.823, "share_of_its_oxygens_on_Si": 0.23, "share_of_its_oxygens_on_Hf": 0.81}}, "Si_O_Si_bridges": 45, "oxygens_on_one_Si": 6, "O_O_bonds": 0}, "structure_from_the_learned_potentials": {"cell_angstrom": [10.5, 10.5, 30.0], "elements": "O O O O O O Si O Si Si Si O O O O O Si Si Si O O O O O O Si Si Si O O O Si O O O O Si O O O O Si O O O O Si Si O O Si Si O O Si O O O O O Si Si Si Si O O O Si O O O Si O O Hf O O Hf O Hf O O O Hf O Hf O O O O Hf O Hf Hf Hf Hf O O O O O O Hf O O O Hf O Hf O O O O Hf O O Hf Hf O O O Hf O O Hf O Hf O O O Hf Hf O O O Hf Hf O O O O Hf O O Dy Ra Dy Ra O Ra O O O Ra O O O Ra Ra O O", "tags": "10111001101101000101001001100010000101111001000010001111001111100101010121112212222122111221211121121122211112112222121221122112211122122111222111111111111111111", "positions_angstrom": [[7.499, 2.552, 9.746], [5.072, 6.774, 6.513], [5.836, 6.087, 9.804], [7.306, 4.467, 11.277], [1.518, 7.975, 11.816], [7.881, 7.636, 6.176], [1.552, 8.604, 6.518], [5.975, 8.509, 10.777], [4.438, 5.364, 9.703], [4.148, 9.952, 6.351], [8.439, 0.066, 11.787], [3.496, 6.175, 10.77], [2.979, 3.093, 6.42], [3.796, 1.344, 13.088], [3.766, 5.393, 8.243], [9.77, 1.144, 8.607], [4.413, 2.364, 6.652], [5.837, 8.827, 12.352], [8.202, 1.289, 9.011], [4.996, 3.86, 9.981], [1.189, 4.68, 8.002], [5.832, 3.13, 6.344], [1.772, 10.351, 12.511], [2.469, 7.542, 7.383], [9.342, 5.638, 5.454], [1.955, 6.564, 11.119], [3.218, 10.32, 13.29], [9.357, 4.074, 5.901], [6.7, 7.83, 8.367], [0.802, 9.751, 7.382], [1.164, 6.654, 9.74], [0.252, 5.694, 8.863], [4.373, 0.968, 5.803], [9.897, 6.681, 7.862], [2.63, 5.498, 5.92], [8.103, 6.922, 10.644], [3.447, 0.871, 8.805], [8.891, 1.483, 12.378], [0.781, 9.895, 10.01], [5.689, 2.327, 11.74], [9.28, 5.283, 12.523], [7.42, 2.819, 6.623], [1.883, 1.278, 8.621], [3.096, 3.354, 11.788], [0.444, 3.66, 5.813], [4.423, 2.023, 8.24], [1.805, 4.212, 6.545], [0.62, 0.262, 8.621], [7.182, 9.807, 12.604], [3.784, 10.035, 7.943], [9.432, 7.019, 6.322], [6.34, 7.835, 6.79], [4.347, 9.42, 12.544], [9.697, 4.952, 9.892], [6.713, 7.394, 9.896], [1.464, 5.393, 12.105], [8.34, 2.939, 5.215], [7.462, 1.465, 7.557], [3.532, 5.202, 13.705], [3.727, 1.003, 10.433], [4.071, 2.058, 11.637], [8.627, 5.399, 11.05], [2.403, 4.333, 12.92], [3.541, 6.37, 6.968], [8.438, 3.956, 7.299], [8.048, 0.114, 10.175], [2.795, 9.296, 5.645], [6.397, 3.306, 10.639], [5.598, 9.187, 6.225], [9.744, 9.503, 12.043], [0.24, 7.899, 5.779], [0.828, 9.442, 11.554], [7.823, 3.081, 22.766], [3.789, 4.87, 21.161], [4.969, 6.478, 20.613], [8.111, 3.085, 19.434], [7.823, 10.082, 22.767], [3.984, 1.327, 23.264], [2.611, 2.269, 18.144], [1.319, 6.576, 24.359], [7.867, 1.329, 24.724], [10.351, 6.578, 22.965], [10.35, 3.078, 22.967], [10.022, 3.069, 20.19], [2.614, 4.827, 24.735], [1.32, 3.076, 24.359], [1.375, 3.512, 13.88], [0.653, 10.059, 17.112], [9.131, 1.342, 21.16], [7.866, 4.828, 24.722], [6.574, 3.076, 24.354], [6.9, 5.74, 17.577], [9.237, 4.827, 23.251], [2.886, 3.069, 20.268], [7.808, 4.586, 16.039], [8.294, 10.113, 20.694], [0.173, 1.327, 24.78], [4.765, 3.337, 19.262], [0.946, 7.268, 17.788], [5.427, 1.326, 24.785], [6.52, 5.19, 20.628], [1.281, 4.31, 19.808], [1.32, 10.076, 24.36], [0.172, 4.828, 24.781], [2.573, 6.58, 22.778], [9.313, 5.84, 15.907], [5.061, 6.135, 14.67], [8.861, 7.096, 18.792], [4.58, 10.066, 20.066], [10.349, 10.076, 22.968], [9.074, 8.236, 21.193], [4.131, 1.409, 21.027], [5.098, 10.076, 22.972], [6.573, 6.575, 24.353], [2.614, 1.33, 24.736], [5.426, 8.325, 24.784], [5.224, 4.684, 17.868], [9.237, 1.327, 23.252], [1.236, 1.781, 20.43], [2.572, 3.081, 22.776], [7.824, 6.58, 22.766], [6.624, 7.838, 17.77], [8.111, 8.759, 16.763], [2.614, 8.329, 24.733], [3.986, 8.326, 23.262], [4.109, 8.327, 21.07], [8.136, 6.471, 20.529], [5.426, 4.826, 24.784], [7.866, 8.328, 24.721], [10.332, 2.369, 18.273], [1.274, 0.878, 18.59], [9.907, 8.534, 17.731], [0.172, 8.325, 24.781], [5.098, 3.076, 22.972], [9.554, 9.955, 19.139], [6.574, 10.075, 24.354], [9.237, 8.326, 23.251], [5.453, 7.474, 16.108], [6.56, 7.742, 19.954], [5.342, 9.378, 18.247], [5.098, 6.576, 22.97], [3.984, 4.826, 23.263], [2.572, 10.083, 22.777], [6.323, 3.252, 16.782], [9.715, 3.244, 13.36], [1.257, 6.991, 20.531], [6.436, 2.86, 20.735], [8.729, 7.504, 14.01], [8.925, 3.067, 15.342], [0.952, 4.702, 16.975], [3.161, 10.117, 14.856], [5.93, 7.529, 13.319], [4.132, 4.945, 16.243], [8.126, 1.333, 17.373], [6.568, 0.436, 20.148], [9.398, 4.938, 21.078], [2.812, 10.085, 19.127], [4.015, 2.126, 15.762], [3.087, 8.547, 16.912], [4.371, 6.353, 18.752], [6.723, 5.15, 14.518]]}, "structure_after_r2SCAN": {"cell_angstrom": [10.5, 10.5, 30.0], "elements": "O O O O O O Si O Si Si Si O O O O O Si Si Si O O O O O O Si Si Si O O O Si O O O O Si O O O O Si O O O O Si Si O O Si Si O O Si O O O O O Si Si Si Si O O O Si O O O Si O O Hf O O Hf O Hf O O O Hf O Hf O O O O Hf O Hf Hf Hf Hf O O O O O O Hf O O O Hf O Hf O O O O Hf O O Hf Hf O O O Hf O O Hf O Hf O O O Hf Hf O O O Hf Hf O O O O Hf O O Dy Ra Dy Ra O Ra O O O Ra O O O Ra Ra O O", "tags": "10111001101101000101001001100010000101111001000010001111001111100101010121112212222122111221211121121122211112112222121221122112211122122111222111111111111111111", "positions_angstrom": [[7.522, 2.572, 9.714], [5.072, 6.774, 6.513], [5.869, 6.091, 9.785], [7.315, 4.471, 11.255], [1.524, 7.955, 11.804], [7.881, 7.636, 6.176], [1.552, 8.604, 6.518], [6.049, 8.528, 10.747], [4.468, 5.379, 9.697], [4.148, 9.952, 6.351], [8.472, 0.051, 11.777], [3.524, 6.219, 10.723], [2.979, 3.093, 6.42], [3.849, 1.298, 13.063], [3.766, 5.393, 8.243], [9.77, 1.144, 8.607], [4.413, 2.364, 6.652], [5.89, 8.804, 12.333], [8.202, 1.289, 9.011], [5.03, 3.876, 9.94], [1.189, 4.68, 8.002], [5.832, 3.13, 6.344], [1.811, 10.333, 12.47], [2.469, 7.542, 7.383], [9.342, 5.638, 5.454], [1.982, 6.552, 11.12], [3.262, 10.274, 13.262], [9.357, 4.074, 5.901], [6.7, 7.83, 8.367], [0.802, 9.751, 7.382], [1.164, 6.633, 9.749], [0.252, 5.694, 8.863], [4.373, 0.968, 5.803], [9.897, 6.681, 7.862], [2.63, 5.498, 5.92], [8.151, 6.892, 10.62], [3.447, 0.871, 8.805], [8.961, 1.463, 12.342], [0.797, 9.878, 9.986], [5.713, 2.29, 11.667], [9.371, 5.224, 12.462], [7.42, 2.819, 6.623], [1.883, 1.278, 8.621], [3.107, 3.27, 11.671], [0.444, 3.66, 5.813], [4.423, 2.023, 8.24], [1.805, 4.212, 6.545], [0.62, 0.262, 8.621], [7.217, 9.812, 12.602], [3.784, 10.035, 7.943], [9.432, 7.019, 6.322], [6.34, 7.835, 6.79], [4.395, 9.387, 12.494], [9.694, 4.911, 9.837], [6.76, 7.384, 9.898], [1.571, 5.346, 12.097], [8.34, 2.939, 5.215], [7.462, 1.465, 7.557], [3.79, 5.087, 13.499], [3.759, 0.93, 10.409], [4.1, 1.987, 11.613], [8.662, 5.363, 11.034], [2.553, 4.274, 12.865], [3.541, 6.37, 6.968], [8.438, 3.956, 7.299], [8.055, 0.114, 10.162], [2.795, 9.296, 5.645], [6.414, 3.313, 10.617], [5.598, 9.187, 6.225], [9.765, 9.477, 12.012], [0.24, 7.899, 5.779], [0.846, 9.425, 11.539], [8.029, 2.907, 22.665], [3.965, 4.682, 21.049], [5.155, 6.292, 20.513], [8.28, 2.909, 19.339], [8.029, 9.908, 22.666], [4.19, 1.154, 23.163], [2.765, 2.067, 18.04], [1.525, 6.403, 24.258], [8.073, 1.156, 24.623], [10.557, 6.405, 22.864], [10.556, 2.904, 22.866], [10.202, 2.869, 20.068], [2.82, 4.653, 24.634], [1.526, 2.903, 24.258], [1.567, 3.483, 13.882], [0.848, 9.865, 17.016], [9.342, 1.164, 21.061], [8.072, 4.655, 24.621], [6.78, 2.902, 24.252], [7.118, 5.564, 17.536], [9.443, 4.654, 23.15], [3.072, 2.862, 20.149], [8.036, 4.488, 15.983], [8.503, 9.945, 20.586], [0.379, 1.153, 24.678], [4.949, 3.168, 19.128], [1.118, 7.069, 17.722], [5.633, 1.152, 24.684], [6.71, 5.004, 20.574], [1.478, 4.074, 19.678], [1.526, 9.902, 24.258], [0.378, 4.654, 24.68], [2.779, 6.407, 22.677], [9.508, 5.766, 15.815], [5.265, 5.989, 14.605], [8.978, 6.988, 18.697], [4.779, 9.888, 19.981], [10.555, 9.903, 22.867], [9.265, 8.066, 21.1], [4.356, 1.245, 20.935], [5.304, 9.903, 22.871], [6.779, 6.402, 24.252], [2.82, 1.156, 24.635], [5.632, 8.152, 24.683], [5.431, 4.51, 17.742], [9.443, 1.154, 23.151], [1.424, 1.572, 20.354], [2.778, 2.908, 22.675], [8.03, 6.407, 22.665], [6.848, 7.677, 17.705], [8.306, 8.623, 16.644], [2.82, 8.156, 24.632], [4.192, 8.153, 23.161], [4.324, 8.15, 20.981], [8.325, 6.301, 20.445], [5.632, 4.653, 24.683], [8.072, 8.155, 24.62], [10.508, 2.153, 18.179], [1.429, 0.668, 18.516], [10.108, 8.337, 17.629], [0.378, 8.152, 24.68], [5.304, 2.903, 22.871], [9.76, 9.787, 19.037], [6.78, 9.902, 24.253], [9.443, 8.153, 23.15], [5.699, 7.299, 16.033], [6.743, 7.546, 19.889], [5.587, 9.214, 18.182], [5.304, 6.402, 22.869], [4.19, 4.653, 23.162], [2.778, 9.909, 22.676], [6.536, 3.127, 16.648], [9.908, 3.211, 13.317], [1.47, 6.629, 20.4], [6.606, 2.671, 20.626], [8.732, 7.463, 13.995], [9.18, 2.983, 15.263], [1.175, 4.453, 16.864], [3.206, 10.021, 14.809], [6.013, 7.482, 13.242], [4.318, 4.807, 16.112], [8.288, 1.098, 17.239], [6.778, 0.273, 20.053], [9.607, 4.766, 20.964], [3.035, 9.936, 19.05], [4.168, 1.928, 15.774], [3.27, 8.342, 16.88], [4.6, 6.188, 18.641], [6.972, 5.106, 14.454]]}, "notes_on_the_results": {"known_limit": "Where our DFT code holds a lanthanide's 4f shell in the core, it uses pslibrary's PAW files with an added f projector. That projector was set by agreement with VASP, so a repeat in VASP isn't wholly independent. "}, "run_times": ["melt and quench of 2 cells with the learned potential PET-MAD, 64 runs (161 atoms): 2,037 to 5,938 s each on 4 vCPUs (AMD EPYC, Intel Xeon).", "r²SCAN relaxation in our DFT code, 127 runs (161 atoms): 320 to 2,757 s each on 16 vCPUs (AMD EPYC, Intel Xeon).", "HSE06 single point in our DFT code, 4 runs (161 atoms): 553 to 1,303 s each on 16 vCPUs (AMD EPYC, Intel Xeon)."]}